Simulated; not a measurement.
{"formula": "Tl3Sm2HoTe6", "space_group": "C2/m", "property": "orbital make-up of the electronic states", "method": {"name": "r²SCAN+rVV10, with Löwdin's projections of the states", "program": "our DFT code", "known_error": "In our tests on 61 crystals, our DFT code and VASP agreed within 0.05 eV on a centre and 1 point on a share nine times in ten, but another choice of orbitals often changes a share by 10 to 60% of itself, and typically moves a centre by 0.1 eV, or by 0.3 for an early metal's d and 0.7 for a metal's p."}, "notes": ["Our DFT code projects the states on free atoms' orbitals, made orthogonal by Löwdin's method, and our own script averages over energy, so counts and shares are approximate.", "A shell's centre is the mean energy of the middle 80% of its filled states, over all its element's atoms, and its marks are the means around their 10% and 90% points. Its count includes its share of the bonds, so a formally empty shell has one too.", "Energies are from the valence-band top, and states are counted down to −17 eV. A shell may have gaps between its marks, so its centre is a mean and needn't be a level. Weight in a distant band can pull a mark far out, and the centre too.", "The shares of the highest filled and the lowest empty state are means over any states that are degenerate with them. Those within 0.3 eV can differ, since a flatter band nearby can outweigh that state.", "The rest of the states lies in shells that aren't named, such as most elements' outer s, or in no orbital, as between the atoms. Most metals' empty p shells aren't projected on, so their neighbours' counts and shares take in part of that weight.", "The d shells of Sm and Ho are wide enough to take in part of the neighbours' states, so their weight in the filled states can be too high.", "These states are calculated without spin–orbit coupling, which would split Te 5p and Tl 6p.", "The remaining notes are on the crystal's structure and ground state.", "Sm and Ho are calculated as trivalent, with their 4f electrons held in the core, so those moments and levels are left out. Their PAW files are pslibrary's, regenerated with an added f projector that was set by agreement with VASP.", "Sm's empty 4f level may really lie below the conduction band, and narrow the gap.", "Without spin–orbit coupling, a narrow gap in r²SCAN+rVV10 of a compound of Sb, Te, Hg or Tl can be too wide as well as too narrow.", "With spin–orbit coupling a gap in r²SCAN+rVV10 is usually too narrow, so it needn't be nearer the real one than the gap without.", "The ground state's values with spin–orbit coupling are our DFT code's without it, plus the changes that VASP finds in r²SCAN, since our DFT code can't add it with our PAW files that hold 4f electrons in the core."], "caution": "The crystal's structure or ground state is in some doubt; see the notes after the results.", "values": {"filled_shells": {"Tl 6s": {"electrons_per_atom": 1.9, "centre_eV": -5.41, "lower_mark_eV": -6.6, "upper_mark_eV": -1.8}, "Tl 6p": {"electrons_per_atom": 1.0, "centre_eV": null, "lower_mark_eV": null, "upper_mark_eV": -2.2}, "Sm 5d": {"electrons_per_atom": 1.9, "centre_eV": null, "lower_mark_eV": null, "upper_mark_eV": -1.8}, "Ho 5d": {"electrons_per_atom": 1.9, "centre_eV": null, "lower_mark_eV": null, "upper_mark_eV": -1.8}, "Te 5s": {"electrons_per_atom": 1.7, "centre_eV": -11.23, "lower_mark_eV": -12.0, "upper_mark_eV": -10.0}, "Te 5p": {"electrons_per_atom": 4.5, "centre_eV": -2.7, "lower_mark_eV": -4.5, "upper_mark_eV": -1.5}}, "shares_within_0.3_eV_of_the_valence_band_top_percent": {"Te 5p": 72, "Tl 6s": 22, "Tl 6p": 2, "Sm 5d": 1, "Te 5s": 1, "Ho 5d": 1, "the rest": 1}, "shares_within_0.3_eV_of_the_conduction_band_bottom_percent": {"Sm 5d": 59, "Ho 5d": 21, "Te 5p": 9, "Tl 6p": 2, "Te 5s": 1, "the rest": 9}, "shares_of_the_highest_filled_state_percent": {"Te 5p": 75, "Tl 6s": 23, "Te 5s": 1, "the rest": 1}, "shares_of_the_lowest_empty_state_percent": {"Sm 5d": 57, "Ho 5d": 22, "Te 5p": 9, "Te 5s": 1, "the rest": 10}}, "structure": {"cell": {"a": 7.701, "b": 13.337, "c": 8.482, "beta": 107.61}, "sites": [["Tl", "2a", 0, 0, 0], ["Tl", "4g", 0, 0.3312, 0], ["Sm", "4h", 0, 0.1663, 0.5], ["Ho", "2d", 0, 0.5, 0.5], ["Te", "4i", 0.2459, 0, 0.7195], ["Te", "8j", 0.2362, 0.3363, 0.7176]], "relaxed_in": "r²SCAN+rVV10", "starting_structure": "a calculated one from the Alexandria database"}, "ground_state": {"method": "r²SCAN+rVV10", "program": "our DFT code", "energy_above_hull_meV_per_atom": 1, "magnetic_order_without_4f_moments": "none"}, "notes_on_the_results": {"notes": ["Part of Tl 6p lies far down, among the s bands, which pull its lower mark down to −11.3 eV, and can pull its centre too, which comes out at −4.69 eV, so neither is given as a value.", "Part of Sm 5d lies far down, among the s bands, which pull its lower mark down to −9.3 eV, and can pull its centre too, which comes out at −3.22 eV, so neither is given as a value.", "Part of Ho 5d lies far down, among the s bands, which pull its lower mark down to −9.8 eV, and can pull its centre too, which comes out at −3.32 eV, so neither is given as a value.", "The remaining notes are on the crystal's structure and ground state.", "The ground state's band edges weren't searched for again with spin–orbit coupling, so its gap with that may be too wide."]}, "run_times": {"this_property": ["Our DFT code, r²SCAN+rVV10 single point with density of states (12 atoms, 100 k-points, 567-point k-mesh for the density of states): 84 s on 16 vCPUs (Intel Xeon)."]}}